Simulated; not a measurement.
{"formula": "BaLaMnH6", "space_group": "F-43m", "property": "band gap", "method": {"name": "HSE06, without phonons or spin–orbit coupling, but for the values that name the coupling", "program": "dft", "known_error": "In our tests on eight compounds of Cr, Fe, Co or Ni without moments, HSE06's gap was always wider than the measured one, by 0.5 to 2.3 eV, about as much as it lay above plain r²SCAN's."}, "values": {"band_gap_eV": 1.7, "gap_type": "indirect", "valence_top_at": "Γ", "conduction_bottom_at": "X", "least_direct_gap_eV": 2.06, "least_direct_gap_at": "X", "band_gap_with_spin_orbit_eV": 1.7}, "structure": {"cell": {"a": 7.58}, "sites": [["Ba", "4a", 0, 0, 0], ["La", "4b", 0.5, 0.5, 0.5], ["Mn", "4c", 0.25, 0.25, 0.25], ["H", "24g", 0.0266, 0.25, 0.25]], "relaxed_in": "r²SCAN", "starting_structure": "a calculated one, made by putting other elements into a structure from the Materials Project or the Crystallography Open Database and relaxing it with the learned potential PET-OMat"}, "ground_state": {"method": "r²SCAN", "program": "dft", "energy_above_hull_meV_per_atom": 48, "band_gap_eV": 0.85, "magnetic_order": "none"}, "notes_on_the_results": {"notes": ["Spin–orbit coupling doesn't change the gap in r²SCAN on this structure, and so is taken not to change HSE06's."]}, "run_times": {"this_property": ["HSE06 single point with band energies (9 atoms, 5×5×5 k-mesh, bands at 3 k-points): 11 s on 16 vCPUs (Intel Xeon).", "r²SCAN+SOC single point with band energies (9 atoms, 5×5×5 k-mesh, with a search for the band edges over many further k-points): 8 s on 16 vCPUs (Intel Xeon).", "Together these used 5.1 vCPU-minutes.", "Of these, the runs added for a study of the band edges with spin–orbit coupling (methods run: r²SCAN+SOC) used 2.1 vCPU-minutes.", "A calculation may also rest on runs that weren't added for it."]}}